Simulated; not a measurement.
{"material": "P6₃/mmc Sr(0001) on C2/m CuAl(001)", "family": "joints between two conductors", "design": {"substrate": "CuAl", "film": "Sr", "fit": 1}, "method": "One abrupt interface between two stoichiometric slabs in vacuum, at 0 K, with the film strained to the substrate. Indices are on the axes of each space group's standard setting. Each crystal was relaxed beforehand in r²SCAN+rVV10 in VASP. The learned potential PET-MAD ranked its faces and endings, and with D3 chose the arrangement, and but for magnetic metals and some other magnets set the film's thinning and inner displacements and each slab's far face, which DFT holds as they are. r²SCAN+rVV10 in our DFT code (PAW, 480 eV, dipole correction) relaxed up to 6 Å on each side of the interface, and the same atoms of each slab alone, for up to three pairs of endings. The values are those of the pair with the highest work of separation less the cost of its two cuts, which is the potential's less what the bare slabs gain in DFT.", "check_against_measurements": {"summary": "The works were compared with published values for 30 pairs. The 6 pairs of solid elements, whose values rest on estimated surface energies, were 0.27 J/m² off (root mean square), but the 24 of a metal on a carbide, nitride or boride, mostly measured as liquid drops and then raised by 28% (the median by which the solid metals' calculated surface energies exceed their liquids' measured surface tensions), were 1.3 J/m² too high on average, and their differences hardly beat predicting none (1.15 against 1.26 J/m²). The work functions of 41 faces, nearly all of elements, were 0.31 eV off, and 0.11 eV too low on average. Works between other compounds, and the distance, are unchecked. About a fifth of the library was added after this comparison: most of its magnets, ordered alloys and semimetals, every crystal of over 24 atoms, and those with Pr, Nd or a noble gas.", "properties": {"work of separation": {"bar": "missed, with an error in a change of 1.18 J/m², against a bar of 0.45 and 1.44 for predicting no change", "least_change_taken_as_resolved": "1.45 J/m²"}, "contact potential": {"bar": "missed, with an error in a change of 0.41 eV, against a bar of 0.30 and 0.82 for predicting no change", "least_change_taken_as_resolved": "0.45 eV"}}}, "warnings": ["Nothing tests how far the two crystals would react in time, or whether this interface could be grown. Other faces, endings or oxygen contents can give very different values."], "caution": "Some of these results are doubtful; see the notes after them.", "substrate": {"formula": "CuAl", "space_group": "C2/m", "lattice_lengths_A": [11.932, 4.062, 6.834], "face": "(001)", "cells_in_the_ending": 1, "outer_planes_before_relaxing": "Cu₂, Al₂ at 1.4 Å, Al at 1.7 Å, Cu₂ at 3.0 Å", "on_the_relaxed_bare_face": "each element's outermost atom lies at a depth of 0.0 Å for Cu and 1.1 Å for Al", "bare_work_function_eV": 4.48}, "film": {"formula": "Sr", "space_group": "P6_3/mmc", "lattice_lengths_A": [4.275, 4.275, 7.102], "face": "(0001)", "cells_in_the_ending": 1, "outer_planes_before_relaxing": "Sr, Sr at 3.6 Å", "note": "The lattice lengths are the unstrained crystal's, and the bare levels the strained film's.", "bare_work_function_eV": 2.97}, "fit": "5 cells of Sr(0001) on 3 of CuAl(001), with [11-20] along [010], in 72.7 Å² and 110 atoms; the film is strained by −3.3% and −5.0% in the plane and +0.1% along its normal", "values": {"work_of_separation_J_per_m2": 2.17, "shortest_distance_across_A": 2.93, "contact_potential_eV": -1.51}, "standard_errors": {}, "definitions": {"work_of_separation_J_per_m2": "The energy to part the interface into two relaxed slabs, with the film still strained.", "shortest_distance_across_A": "The shortest distance between an atom of the substrate and one of the film.", "contact_potential_eV": "The film's work function less the substrate's, on the bare faces that join."}, "search": ["the learned potential PET-MAD, with D3's dispersion, relaxed 48 placings of 3 pairs of endings, and has a work of separation of 2.18 J/m² for this one", "CuAl ends, before relaxing and in one cell of its face, in Cu₂, Al₂ at 1.4 Å, Al at 1.7 Å, Cu₂ at 3.0 Å", "Sr ends, before relaxing and in one cell of its face, in Sr, Sr at 3.6 Å"], "other_endings": ["in the same DFT with CuAl ending in Cu₂, CuAl₂ at 1.3 Å, Cu₂ at 2.7 Å, which ranks 0.18 J/m² behind: contact potential −1.82 eV and work of separation 2.11 J/m², with a bare work function of 4.78 eV for CuAl and Sr–Cu nearest across (its joined cell's furthest atom, of Sr, moved 0.98 Å)", "in the same DFT with CuAl ending in CuAl₂, Cu₂ at 1.3 Å, Al₂ at 2.7 Å, which ranks 0.46 J/m² behind: contact potential −1.05 eV and work of separation 1.71 J/m², with a bare work function of 4.02 eV for CuAl and Sr–Cu nearest across (its joined cell's furthest atom, of Al, moved 1.17 Å)"], "bonding": "shortest distance across 2.93 Å (Sr–Cu, the film's atom first); contacts within 1.17 times their covalent radii and 0.7 Å of both atoms' shortest: Sr–Cu 23.4 per nm² at 2.93–3.79 Å, Sr–Al 13.8 per nm² at 3.27–3.57 Å", "structure": {"cell_A": [[4.062, 0.0, 0.0], [-2.031, 17.898, 0.0], [0.0, 0.0, 43.2]], "symbols": "Al Cu Al Cu Cu Al Al Al Cu Cu Al Cu Al Cu Cu Al Al Al Cu Cu Al Cu Al Cu Cu Al Al Al Cu Cu Al Cu Al Cu Cu Al Al Al Cu Cu Al Cu Al Cu Cu Al Al Al Cu Cu Al Cu Al Cu Cu Al Al Al Cu Cu Al Cu Al Cu Cu Al Al Al Cu Cu Al Cu Al Cu Cu Al Al Al Cu Cu Al Cu Al Cu Cu Al Al Al Cu Cu Sr Sr Sr Sr Sr Sr Sr Sr Sr Sr Sr Sr Sr Sr Sr Sr Sr Sr Sr Sr", "substrate_atoms": 90, "positions_from_the_learned_potential_A": [[2.02, 13.62, 7.54], [-0.01, 12.22, 7.55], [-0.01, 16.81, 7.69], [-0.0, 14.43, 8.69], [2.03, 15.97, 8.74], [-0.0, 12.12, 10.04], [2.03, 14.14, 10.28], [-0.0, 16.11, 10.53], [2.03, 12.26, 11.74], [-0.0, 13.87, 11.78], [2.03, 17.5, 13.03], [0.0, 16.06, 13.06], [2.03, 14.62, 13.08], [2.03, 12.28, 14.34], [-0.0, 13.92, 14.4], [-0.0, 16.0, 15.65], [-0.0, 12.04, 15.86], [2.03, 14.05, 16.08], [2.03, 16.14, 17.32], [-0.0, 17.77, 17.39], [0.0, 15.42, 18.62], [2.03, 13.99, 18.65], [0.0, 12.58, 18.68], [2.04, 16.13, 19.92], [-0.0, 17.75, 19.97], [2.01, 13.88, 21.27], [0.02, 15.92, 21.52], [0.02, 11.96, 21.64], [-0.07, 13.99, 22.88], [2.06, 15.71, 22.88], [2.02, 1.69, 7.54], [-0.01, 0.29, 7.55], [-0.01, 4.88, 7.69], [-0.0, 2.49, 8.69], [2.03, 4.04, 8.74], [-0.0, 0.19, 10.04], [2.03, 2.21, 10.28], [-0.0, 4.18, 10.53], [2.03, 0.32, 11.74], [-0.0, 1.93, 11.78], [2.03, 5.57, 13.03], [-0.0, 4.13, 13.06], [2.03, 2.68, 13.08], [2.03, 0.35, 14.34], [-0.0, 1.99, 14.4], [-0.0, 4.07, 15.65], [-0.0, 0.11, 15.86], [2.03, 2.12, 16.08], [2.03, 4.2, 17.32], [-0.0, 5.84, 17.39], [0.0, 3.5, 18.68], [2.03, 2.06, 18.65], [-0.0, 0.63, 18.7], [2.03, 4.26, 19.99], [-0.0, 5.83, 19.96], [2.01, 1.99, 21.19], [-0.01, 4.15, 21.66], [4.04, 0.0, 21.59], [-0.02, 2.07, 22.75], [2.01, 3.7, 22.95], [-0.01, 7.65, 7.54], [2.02, 6.26, 7.55], [2.03, 10.85, 7.69], [2.03, 8.46, 8.69], [-0.0, 10.0, 8.74], [2.03, 6.15, 10.04], [-0.0, 8.17, 10.28], [2.03, 10.15, 10.53], [-0.0, 6.29, 11.74], [2.03, 7.9, 11.78], [-0.0, 11.54, 13.03], [2.03, 10.09, 13.06], [0.0, 8.65, 13.08], [0.0, 6.32, 14.34], [2.03, 7.95, 14.4], [2.03, 10.03, 15.65], [2.03, 6.08, 15.86], [0.0, 8.09, 16.08], [-0.0, 10.17, 17.32], [2.03, 11.81, 17.39], [2.04, 9.44, 18.6], [0.0, 8.01, 18.64], [2.03, 6.58, 18.72], [0.01, 10.21, 19.87], [2.04, 11.85, 19.92], [0.02, 7.92, 21.18], [2.06, 10.03, 21.4], [2.03, 6.0, 21.81], [2.06, 8.19, 22.78], [0.04, 9.72, 22.76], [0.73, 5.18, 35.66], [2.76, 3.96, 32.18], [0.86, 5.25, 28.71], [-0.1, 3.46, 25.35], [2.76, 8.76, 35.66], [0.73, 7.54, 32.18], [2.63, 8.79, 28.42], [0.03, 7.05, 24.62], [0.73, 12.34, 35.66], [2.76, 11.12, 32.18], [0.51, 12.36, 28.62], [2.17, 11.49, 24.39], [-1.3, 15.92, 35.66], [0.73, 14.7, 32.18], [-1.31, 15.97, 28.85], [0.99, 14.86, 25.55], [2.76, 1.6, 35.66], [0.73, 0.38, 32.18], [2.65, 1.56, 28.65], [1.94, 0.15, 24.18]], "relaxed_positions_A": [[2.02, 13.62, 7.54], [-0.01, 12.22, 7.55], [-0.01, 16.81, 7.69], [-0.0, 14.43, 8.69], [2.03, 15.97, 8.74], [-0.0, 12.12, 10.04], [2.03, 14.14, 10.28], [-0.0, 16.11, 10.53], [2.03, 12.26, 11.74], [-0.0, 13.87, 11.78], [2.03, 17.5, 13.03], [0.0, 16.06, 13.06], [2.03, 14.62, 13.08], [2.03, 12.28, 14.34], [0.0, 13.92, 14.4], [0.0, 16.0, 15.65], [0.0, 12.04, 15.86], [2.03, 14.05, 16.08], [2.03, 16.14, 17.32], [0.0, 17.77, 17.39], [0.0, 15.43, 18.63], [2.03, 14.0, 18.63], [0.0, 12.59, 18.7], [2.04, 16.12, 19.95], [-0.0, 17.78, 20.0], [1.99, 13.88, 21.34], [0.02, 15.94, 21.55], [0.01, 11.97, 21.69], [-0.1, 14.01, 22.94], [2.06, 15.74, 22.93], [2.02, 1.69, 7.54], [-0.01, 0.29, 7.55], [-0.01, 4.88, 7.69], [-0.0, 2.49, 8.69], [2.03, 4.04, 8.74], [-0.0, 0.19, 10.04], [2.03, 2.21, 10.28], [-0.0, 4.18, 10.53], [2.03, 0.32, 11.74], [-0.0, 1.93, 11.78], [2.03, 5.57, 13.03], [0.0, 4.13, 13.06], [2.03, 2.68, 13.08], [2.03, 0.35, 14.34], [0.0, 1.99, 14.4], [0.0, 4.07, 15.65], [0.0, 0.11, 15.86], [2.03, 2.12, 16.08], [2.03, 4.2, 17.32], [0.0, 5.84, 17.39], [-0.0, 3.5, 18.67], [2.03, 2.06, 18.65], [-0.0, 0.62, 18.72], [2.03, 4.24, 19.99], [-0.0, 5.84, 19.97], [2.01, 2.01, 21.25], [-0.02, 4.15, 21.66], [4.04, 0.01, 21.65], [-0.02, 2.1, 22.8], [2.0, 3.74, 23.0], [-0.01, 7.65, 7.54], [2.02, 6.26, 7.55], [2.03, 10.85, 7.69], [2.03, 8.46, 8.69], [-0.0, 10.0, 8.74], [2.03, 6.15, 10.04], [-0.0, 8.17, 10.28], [2.03, 10.15, 10.53], [-0.0, 6.29, 11.74], [2.03, 7.9, 11.78], [0.0, 11.54, 13.03], [2.03, 10.09, 13.06], [0.0, 8.65, 13.08], [0.0, 6.32, 14.34], [2.03, 7.95, 14.4], [2.03, 10.03, 15.65], [2.03, 6.08, 15.86], [0.0, 8.09, 16.08], [0.0, 10.17, 17.32], [2.03, 11.81, 17.39], [2.03, 9.45, 18.6], [0.0, 8.01, 18.63], [2.03, 6.58, 18.73], [0.01, 10.22, 19.88], [2.03, 11.89, 19.95], [0.04, 7.92, 21.19], [2.05, 10.08, 21.42], [2.04, 6.0, 21.79], [2.08, 8.2, 22.75], [0.03, 9.72, 22.78], [0.69, 5.13, 35.73], [2.72, 3.92, 32.26], [0.81, 5.21, 28.8], [-0.15, 3.43, 25.41], [2.72, 8.71, 35.73], [0.69, 7.49, 32.26], [2.66, 8.75, 28.35], [0.09, 6.93, 24.52], [0.69, 12.29, 35.73], [2.72, 11.07, 32.26], [0.54, 12.32, 28.69], [2.13, 11.4, 24.46], [-1.34, 15.87, 35.73], [0.69, 14.65, 32.26], [-1.32, 15.94, 28.93], [1.05, 14.84, 25.55], [2.72, 1.56, 35.73], [0.69, 0.34, 32.26], [2.64, 1.52, 28.68], [1.94, 0.16, 24.25]], "largest_force_eV_per_A": 0.035}, "notes_on_the_results": {"warnings": ["The joined cell has rearranged, moving an atom of Sr in Sr by 1.6 Å, and another search could end elsewhere."]}, "run_times": ["structure search with the learned potential PET-MAD and D3 (110 atoms): 258 s on 16 vCPUs (AMD EPYC).", "r²SCAN+rVV10 relaxation of a slab in our DFT code, 6 runs (90 to 110 atoms): 172 to 431 s each on 16 vCPUs (AMD EPYC).", "r²SCAN+rVV10 single point of a slab in our DFT code, 6 runs (90 to 110 atoms): 84 to 292 s each on 16 vCPUs (AMD EPYC).", "r²SCAN+rVV10 relaxation of a slab in our DFT code (20 atoms): 51 s on 16 vCPUs (Intel Xeon).", "r²SCAN+rVV10 single point of a slab in our DFT code (20 atoms): 69 s on 16 vCPUs (AMD EPYC)."]}